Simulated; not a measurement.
{"formula": "MgPd2Ga5", "space_group": "Immm", "property": "relaxed structure and formation energy", "method": {"name": "r²SCAN", "program": "dft", "known_error": "On alloys and other crystals with few anions or none in our tests, it missed measured formation enthalpies by 0.05 eV per atom and volumes by 1.5% on average. Its competing phases and elements may have used any of our builds. Put on one zero, their energies agreed within 0.13 meV per atom in nine of ten, but about one magnetic run in fifty ended in another state."}, "notes": ["A learned potential took the relaxation's first steps, and DFT finished it. No distortion of lower symmetry was looked for, except any that an order of spins or orbitals brings, so the crystal may be unstable against one.", "The hull is built from a list of measured and predicted phases of these elements, in the same method. Most of those were relaxed by a learned potential and then loosely by DFT, which in a few left the potential's cell as it was.", "In our tests the cohesive energies of 22 transition metals missed by 0.4 eV per atom on average, and a compound carries its elements' errors in proportion.", "The states at the Fermi level are averaged over about 0.1 eV.", "A label such as Ga1 counts that element's sites, in the structure's order.", "The formation energy is relative to hcp Mg, fcc Pd (ferromagnetic in r²SCAN, unlike the real metal; the moments lower that metal by about 10 meV per Pd atom) and α-Ga.", "Our list of phases has no other structure of this formula, so none was compared."], "caution": "Some of these results are doubtful; see the notes after them.", "values": {"formation_energy_eV_per_atom": -0.342, "energy_above_hull_meV_per_atom": 70, "cohesive_energy_eV_per_atom": 3.36, "band_gap_eV": 0.0, "states_at_fermi_level_per_eV_per_atom": 0.31, "unenhanced_sommerfeld_coefficient_mJ_per_K2_per_mol_of_atoms": 0.72, "density_g_per_cm3": 7.19, "volume_Å3_per_atom": 16.91, "magnetic_order": "none", "dimensions_of_bonding": 3, "is_polar": false, "nearest_neighbours_Å": {"Pd–Ga": 2.5, "Mg–Pd": 2.85}, "neighbours": {"Mg": "4 Pd at 2.85 Å, 8 Ga at 3.28 Å and 2 Mg at 3.51 Å", "Pd": "7 Ga (1 at 2.50, 2 at 2.56 and 4 at 2.67 Å) and 2 Mg at 2.85 Å", "Ga1": "2 Pd at 2.50 Å (180° apart) and 8 Ga at 2.78 Å", "Ga2": "3 Pd (1 at 2.56 and 2 at 2.67 Å), 5 Ga (1 at 2.74, 2 at 2.76 and 2 at 2.78 Å) and 2 Mg at 3.28 Å"}, "shortest_distances_of_other_pairs_Å": {"Pd–Pd": 3.51}, "lowest_mixture_of_other_formulas": [{"formula": "MgPdGa2", "space_group": "Cmcm", "share_of_atoms": 0.5, "formation_energy_eV_per_atom": -0.476, "structure_is_from": "OQMD"}, {"formula": "Pd3Ga7", "space_group": "Im-3m", "share_of_atoms": 0.417, "formation_energy_eV_per_atom": -0.418, "structure_is_from": "the Materials Project"}, {"formula": "Ga", "share_of_atoms": 0.083}], "energy_above_that_mixture_meV_per_atom": 70}, "structure": {"cell": {"a": 3.505, "b": 8.136, "c": 9.487}, "sites": [["Mg", "2a", 0, 0, 0], ["Pd", "4j", 0.5, 0, 0.2368], ["Ga", "2d", 0.5, 0, 0.5], ["Ga", "8l", 0, 0.2044, 0.3557]], "relaxed_in": "r²SCAN", "before_relaxation": {"source": "a calculated one from the Alexandria database", "space_group": "Immm", "cell": {"a": 3.526, "b": 8.272, "c": 9.598}, "sites": [["Mg", "2a", 0, 0, 0], ["Pd", "4j", 0.5, 0, 0.2343], ["Ga", "2d", 0.5, 0, 0.5], ["Ga", "8l", 0, 0.2047, 0.3552]]}}, "notes_on_the_results": {"notes": ["In a separate calculation of its elastic constants at 0 K, a strain lowered the structure's energy, so it came out mechanically unstable. These values are for it undistorted.", "No lower state came from starting with parallel or opposed spins."]}, "run_times": {"relaxation_and_ground_state": ["The learned potential PET-MAD, first guess at the structure, which DFT may not use (8 atoms): 10 s on 4 vCPUs (Intel Xeon).", "r²SCAN single point, 7 runs (8 atoms): from 11 s (288 k-points, spin-polarised, light settings) to 22 s (648 k-points) on 4 vCPUs (AMD EPYC), summing to 99 s.", "r²SCAN single point, 4 runs (16 atoms, 144 k-points, spin-polarised, light settings): 8 to 12 s each on 16 vCPUs (AMD EPYC), summing to 40 s.", "r²SCAN relaxation, 2 runs (8 atoms): 10 s (288 k-points, 7 steps) and 15 s (648 k-points, 6 steps) on 16 vCPUs (AMD EPYC).", "r²SCAN single point with band energies (8 atoms, 375 k-points, bands at 259 k-points): 9 s on 16 vCPUs (AMD EPYC).", "Together these used 27 vCPU-minutes."]}}